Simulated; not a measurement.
{"step": "the O vacancy + H₂ → 2 H on its cations", "site": "a vacancy of O", "place": "1.1 Å into the β-Ga₂O₃ from interface 1, β-Ga₂O₃(-201) under amorphous Al₂O₃", "stack": "amorphous Al₂O₃ on β-Ga₂O₃(-201)", "series": ["the reactions of one O vacancy (at O145, a vacancy of O) in a stack of amorphous Al₂O₃ on β-Ga₂O₃(-201), by the reagent", "the step the O vacancy + H₂ → 2 H on its cations, at the O vacancy of β-Ga₂O₃ in a stack of amorphous Al₂O₃ on β-Ga₂O₃(-201), by its depth at interface 1, β-Ga₂O₃(-201) under amorphous Al₂O₃"], "model": "The clean cell has 270 atoms and is 10.6 × 10.6 Å in the plane. It repeats 14 Å of β-Ga₂O₃ and 11 Å of amorphous Al₂O₃, with no vacuum. The periodic stack has 14 Å of β-Ga₂O₃(-201), at its own lattice, and 11 Å of amorphous Al₂O₃, with two abrupt interfaces and no hydrogen. The glass was melted and quenched between the crystal's faces, with springs to keep the crystal whole, on the learned potential NEP89, and then annealed on the learned potential PET-MAD, while a restraint kept the layers from polarising along the normal. This one was chosen from 8 that r²SCAN relaxed, by their energies, gaps, built-in fields and odd coordinations. r²SCAN aged it by keeping whichever of 350 local disturbances lowered it, and relaxed its atoms and its period. It keeps a mean in-plane tension of 4 GPa, the interfaces' own included. It is one model of many possible local structures. The Al₂O₃ has partly ordered, following the crystal, with its O in five planes, so it is no true glass, though its band edges are taken as the glass's.", "method": "Plane-wave PAW DFT in our DFT code, with waves that fade out about a cutoff of 510 eV and end at 561, the one k-point (¼, ¼, ¼) and 0.01 eV of Gaussian smearing. A model of springs sketched routes for this step, with its possible partners and the sides from which they meet. A learned potential followed those, and proposed 4 routes. The meta-GGA r²SCAN took a single point at each one's top, and relaxed the ends of each, with all atoms free in a fixed lattice. It ran a climbing-image nudged elastic band of five inner images on 1 of them. The screened hybrid HSE06 then relaxed that route's ends and band again. The values in the double range-separated hybrid HISS are single points on HSE06's structures. The values in r²SCAN+rVV10 and the GGA RPBE are single points on r²SCAN's structures. The periodic images of each stage's fitted dipole are removed by this study's own model of layered dielectrics. Every functional's start, top and end were solved with a search for lower electronic states. This is one step at one site of one model, and another mechanism can be lower. The energies have no vibrations, tunnelling or temperature.", "known_errors": "Against 10 measured activation energies of H₂'s reaction with dangling bonds and of the H's loss, with zero-point terms, HSE06 was 0.35 eV off on average (16% of their size). That missed our marks, but beat predicting no change between like cases. The others' mean misses were: HISS 0.36 eV (17%), r²SCAN 0.39 eV (18%). At the Si and Ge of a channel, its barriers counted from H₂ in the gas were on average 0.33 eV too low (21%), and its energies to free an H atom 0.48 eV too high (18%). Some of the measured barriers count from H₂ dissolved in the oxide, which could move that first error by 0.1 eV (6%) either way. Those are all in Si, SiGe, SiC or SiO₂, and no other material's, passivant's or step's energy was checked. In 162 cases drawn at random, a wider search from another seed found a top over 0.1 eV lower in r²SCAN for 11, by up to 1.05 eV (65% of its barrier). In 124 cases, VASP's r²SCAN barrier on the same structures differed by 0.01 eV on average (0.9%). A site alone was relaxed once from the clean stack's structure, with no search for lower forms. ", "conventions": "The reaction energy is the end's less the start's. Each is this route's own local minimum, with the reactants or the products side by side, and their lowest form can lie well under it. Atoms keep their numbers in the clean stack, but for added ones and the site's own H, which follow those, and z runs across the layers. Each near atom is given in one periodic image, so a bond may cross the cell's edge. An IAO charge is an atom's charge in our DFT code's intrinsic atomic orbitals.", "bonds_in_HSE06": {"broken": ["Ga56–Ga57", "Al171–H271", "H271–H272"], "formed": ["Ga47–H271", "Ga56–H271", "Ga56–H272"]}, "barrier_eV": {"HSE06": 0.25, "HISS": 0.23, "r²SCAN": 0.24, "r²SCAN+rVV10": 0.24, "RPBE": 0.27}, "reverse_barrier_eV": {"HSE06": 1.25, "HISS": 1.43, "r²SCAN": 1.31, "r²SCAN+rVV10": 1.3, "RPBE": 0.98}, "reaction_energy_eV": {"HSE06": -1.0, "HISS": -1.2, "r²SCAN": -1.08, "r²SCAN+rVV10": -1.06, "RPBE": -0.71}, "eV over the neutral site alone and H₂ in the gas": {"start": {"HSE06": 2.46, "HISS": 2.45, "r²SCAN": 2.44, "r²SCAN+rVV10": 2.33, "RPBE": 2.9}, "top": {"HSE06": 2.71, "HISS": 2.68, "r²SCAN": 2.67, "r²SCAN+rVV10": 2.57, "RPBE": 3.17}, "end": {"HSE06": 1.47, "HISS": 1.25, "r²SCAN": 1.36, "r²SCAN+rVV10": 1.27, "RPBE": 2.18}}, "agreement_of_the_functionals": {"spread_of_the_barrier": "0.04 eV, or 16% of HSE06's barrier", "all_give_the_reaction_energy_one_sign": true}, "paths": {"HSE06": {"distance_along_it_angstrom": [0.0, 1.24, 2.24, 3.15, 3.91, 4.85, 5.73], "uncorrected_energy_eV": [0.0, 0.25, -0.09, -0.23, -0.32, -0.93, -1.0], "lengths_angstrom": {"Ga47–H271": [2.97, 2.13, 1.72, 1.7, 1.52, 1.49, 1.6], "Ga56–Ga57": [2.53, 2.49, 2.52, 2.52, 2.72, 3.06, 3.11], "Ga56–H271": [3.48, 3.09, 2.96, 2.75, 2.65, 2.48, 1.75], "Ga56–H272": [2.87, 2.44, 2.2, 2.15, 1.78, 1.61, 1.67], "Ga57–H272": [1.92, 1.97, 2.05, 2.2, 1.8, 1.6, 1.52], "Al171–H271": [1.89, 2.18, 2.34, 2.62, 2.74, 2.89, 3.36], "H271–H272": [0.75, 0.75, 0.79, 0.8, 1.14, 1.7, 1.74]}}, "r²SCAN": {"distance_along_it_angstrom": [0.0, 1.2, 2.08, 2.96, 3.75, 4.59, 5.4], "uncorrected_energy_eV": [0.0, 0.24, -0.08, -0.25, -0.58, -0.96, -1.08], "lengths_angstrom": {"Ga47–H271": [2.96, 2.15, 1.72, 1.65, 1.49, 1.49, 1.6], "Ga56–Ga57": [2.52, 2.49, 2.51, 2.53, 2.8, 3.07, 3.13], "Ga56–H271": [3.46, 3.09, 2.96, 2.71, 2.62, 2.4, 1.74], "Ga56–H272": [2.85, 2.42, 2.18, 2.06, 1.7, 1.6, 1.65], "Ga57–H272": [1.91, 1.93, 2.0, 2.08, 1.7, 1.59, 1.52], "Al171–H271": [1.9, 2.16, 2.33, 2.63, 2.77, 2.94, 3.41], "H271–H272": [0.75, 0.75, 0.79, 0.83, 1.31, 1.71, 1.74]}}}, "hydrogen's_vibrations_in_r²SCAN": {"moving_atoms_with_all_others_held": ["H271", "H272"], "harmonic_modes_per_cm": {"start": [614, 729, 858, 1290, 1435, 4148], "top": ["385i", 621, 783, 1026, 1187, 4126], "end": [467, 614, 814, 1020, 1873, 2529], "H₂ in the gas": [4437]}, "zero_point_energy_to_add_eV": {"barrier": {"H": -0.082, "D": -0.058}, "top_over_H₂_in_the_gas": {"H": 0.2, "D": 0.15}, "reverse_barrier": {"H": 0.026, "D": 0.019}, "reaction_energy": {"H": -0.109, "D": -0.077}}}, "rates": {"about": "Estimates as (kT/h) exp(−barrier/kT), with any zero-point term above, and with no entropy or tunnelling. They are for atoms that already lie as at that end, so the supply of a reactant isn't in them. A barrier under 0.15 eV has none, nor has a path with no top between its ends, or an end that is held or that lies over a dip. The isotope ratio is from the harmonic partition functions of the modes above. An error of 0.1 eV is a factor of 18 at 125 °C, and of 6 at 400 °C.", "forward at 125 °C": {"log10_per_second": {"HSE06": 10.8, "r²SCAN": 10.9, "r²SCAN+rVV10": 10.9, "RPBE": 10.5}, "spread_in_decades": 0.4, "rate_over_that_with_D_for_every_moving_H": 2.1}, "forward at 400 °C": {"log10_per_second": {"HSE06": 11.9, "r²SCAN": 12.0, "r²SCAN+rVV10": 12.0, "RPBE": 11.7}, "spread_in_decades": 0.3, "rate_over_that_with_D_for_every_moving_H": 1.7}, "reverse at 125 °C": {"log10_per_second": {"HSE06": -3.2, "HISS": -5.5, "r²SCAN": -4.0, "r²SCAN+rVV10": -3.9, "RPBE": 0.2}, "spread_in_decades": 5.7, "rate_over_that_with_D_for_every_moving_H": 0.9}, "reverse at 400 °C": {"log10_per_second": {"HSE06": 3.6, "HISS": 2.2, "r²SCAN": 3.1, "r²SCAN+rVV10": 3.2, "RPBE": 5.6}, "spread_in_decades": 3.4, "rate_over_that_with_D_for_every_moving_H": 1.0}}, "electrons_in_HSE06": {"gap of β-Ga₂O₃, eV": 4.19, "start": {"iao_charges": {"H271": 0.09, "H272": 0.03, "Ga56": 0.73, "Ga57": 0.79, "Ga47": 1.07}, "localised orbitals over the valence edge of β-Ga₂O₃": [{"eV": 1.5, "spin": "both", "filling": 1.0, "largest_shares": {"Ga56": 0.24, "Ga57": 0.18, "O137": 0.07, "O233": 0.07}}, {"eV": 5.97, "spin": "both", "filling": 0.0, "largest_shares": {"Ga47": 0.15, "Ga56": 0.06, "Ga57": 0.06, "O121": 0.04}}]}, "top": {"iao_charges": {"H271": 0.05, "H272": 0.05, "Ga56": 0.69, "Ga57": 0.79, "Ga47": 1.11}, "localised orbitals over the valence edge of β-Ga₂O₃": [{"eV": 2.07, "spin": "both", "filling": 1.0, "largest_shares": {"Ga56": 0.25, "Ga57": 0.18, "H272": 0.08, "O137": 0.08}}, {"eV": 6.08, "spin": "both", "filling": 0.0, "largest_shares": {"Ga47": 0.09, "H272": 0.06, "Ga56": 0.05, "Ga57": 0.05}}]}, "end": {"iao_charges": {"H271": -0.2, "H272": -0.2, "Ga56": 1.02, "Ga57": 1.04, "Ga47": 1.01}, "localised orbitals over the valence edge of β-Ga₂O₃": [{"eV": 1.14, "spin": "both", "filling": 1.0, "largest_shares": {"H271": 0.24, "H272": 0.18, "O121": 0.09, "O103": 0.08}}, {"eV": 6.16, "spin": "both", "filling": 0.0, "largest_shares": {"Ga56": 0.06, "H271": 0.05, "Ga47": 0.04, "H272": 0.04}}]}}, "ends_in_HSE06": {"start": [{"atom": "H271", "bonds_angstrom": {"H272": 0.751, "Al171": 1.893}, "bond_angles_degrees": [79.9]}, {"atom": "H272", "bonds_angstrom": {"H271": 0.751, "Ga57": 1.919}, "bond_angles_degrees": [80.0]}, {"atom": "Ga56", "bonds_angstrom": {"O137": 1.876, "O144": 1.892, "O233": 1.912, "Ga57": 2.534}, "bond_angles_degrees": [95.4, 95.7, 95.9, 100.0, 114.1, 154.8]}, {"atom": "Ga57", "bonds_angstrom": {"O136": 1.825, "O266": 1.916, "H272": 1.919, "O150": 1.969, "Ga56": 2.534}}, {"atom": "Ga47", "bonds_angstrom": {"O112": 1.9, "O103": 1.906, "O105": 1.91, "O129": 2.057, "O121": 2.059}}], "end": [{"atom": "H271", "bonds_angstrom": {"Ga47": 1.602, "Ga56": 1.754}, "bond_angles_degrees": [150.8]}, {"atom": "H272", "bonds_angstrom": {"Ga57": 1.524, "Ga56": 1.665}, "bond_angles_degrees": [155.2]}, {"atom": "Ga56", "bonds_angstrom": {"H272": 1.665, "H271": 1.754, "O137": 1.84, "O144": 1.846, "O233": 1.85}}, {"atom": "Ga57", "bonds_angstrom": {"H272": 1.524, "O136": 1.807, "O266": 1.831, "O150": 1.844}, "bond_angles_degrees": [88.6, 101.3, 104.9, 110.9, 118.5, 132.3]}, {"atom": "Ga47", "bonds_angstrom": {"H271": 1.602, "O112": 1.918, "O105": 1.923, "O103": 1.957, "O129": 2.168, "O121": 2.224}}]}, "near_atoms_in_HSE06_angstrom": {"start": {"H272": [-0.47, -0.29, 0.45], "H271": [-0.99, -0.82, 0.43], "Ga57": [0.62, -1.8, 0.0], "O255": [-0.37, 1.17, 1.66], "Ga47": [-0.28, 0.97, -1.83], "O129": [-1.97, 0.63, -0.71], "Al171": [-2.01, 0.61, 1.14], "Ga56": [2.33, 0.07, -0.09], "O150": [-1.18, -2.34, -0.59], "O266": [0.34, -1.8, 1.89], "O121": [0.22, 2.59, -0.66], "Al152": [0.68, 0.03, 2.75], "O105": [-0.74, -0.67, -2.69], "Al153": [0.22, 2.76, 1.15], "O233": [2.41, 0.33, 1.8], "O268": [-2.57, -1.04, 1.55], "Ga48": [-2.33, -1.29, -1.75], "O103": [1.36, 1.38, -2.71], "O144": [2.96, 1.79, -0.55], "O136": [1.6, -3.15, -0.75], "Al194": [-1.39, -2.19, 2.77], "O112": [-1.4, 2.16, -2.81], "O99": [2.06, -1.46, -2.95], "Ga46": [2.01, 2.95, -1.7], "O137": [3.73, -0.98, -0.78], "Ga54": [-3.19, 1.78, -1.73], "Ga58": [-1.77, -3.94, 0.06], "Ga53": [-0.99, 3.9, -1.7], "Ga51": [3.15, -2.55, -1.72], "O221": [1.04, -4.57, 1.92], "Ga60": [4.65, 2.27, -0.01]}, "top, those over 0.1 Å from the start": {"H272": [0.0, 0.0, 0.0], "H271": [-0.63, -0.31, -0.27], "Ga57": [0.73, -1.83, 0.05], "O129": [-2.08, 0.63, -0.7], "Ga56": [2.44, -0.02, -0.05], "O150": [-1.1, -2.27, -0.56], "O137": [3.84, -1.03, -0.77]}, "end, those over 0.1 Å from the start": {"H272": [1.33, -0.99, -0.27], "H271": [0.86, 0.64, -0.65], "Ga57": [0.47, -2.18, 0.17], "O255": [-0.34, 1.06, 1.54], "Ga47": [-0.16, 0.96, -1.84], "O129": [-1.94, 0.51, -0.68], "Ga56": [2.46, 0.21, -0.08], "O150": [-1.24, -2.33, -0.5], "O121": [0.25, 2.81, -0.68], "O103": [1.39, 1.54, -2.89], "O144": [3.04, 1.88, -0.6], "O136": [1.61, -3.27, -0.72]}}, "run_times": ["r²SCAN relaxation in our DFT code (270 atoms): 60 s on 16 vCPUs (AMD EPYC).", "r²SCAN single point with a search for lower states in our DFT code, 5 runs (269 to 271 atoms): 108 to 166 s each on 16 vCPUs (AMD EPYC, Intel Xeon).", "sketches of the reaction's routes from a model of springs: 8 s on 2 vCPUs (AMD EPYC).", "searches for saddles and their ends with a learned potential, and not DFT (271 atoms): 59 s on one shared H100.", "r²SCAN single point in our DFT code, 4 runs (271 atoms): 42 to 60 s each on 16 vCPUs (AMD EPYC, Intel Xeon).", "r²SCAN relaxation of a reaction's end in our DFT code, 10 runs (269 to 271 atoms): 66 to 185 s each on 16 vCPUs (AMD EPYC, Intel Xeon).", "r²SCAN elastic band in our DFT code (271 atoms): 726 s on 16 vCPUs (AMD EPYC).", "HSE06 relaxation in our DFT code (270 atoms): 278 s on 16 vCPUs (AMD EPYC).", "HSE06 single point with a search for lower states in our DFT code (270 atoms): 558 s on 32 vCPUs (AMD EPYC).", "HSE06 relaxation of a reaction's end in our DFT code, 3 runs (269 to 271 atoms): 13 to 16 s each on one H200.", "HSE06 elastic band in our DFT code (271 atoms): 99 s on one H200.", "HSE06 single point with a search for lower states in our DFT code, 4 runs (269 to 271 atoms): 31 to 33 s each on one H200.", "HISS single point with a search for lower states in our DFT code, 4 runs (269 to 271 atoms): 48 to 53 s each on one H200.", "HISS single point with a search for lower states in our DFT code (270 atoms): 734 s on 32 vCPUs (AMD EPYC).", "RPBE single point with a search for lower states in our DFT code, 5 runs (269 to 271 atoms): 82 to 122 s each on 16 vCPUs (AMD EPYC, Intel Xeon).", "r²SCAN+rVV10 single point with a search for lower states in our DFT code, 5 runs (269 to 271 atoms): 162 to 232 s each on 16 vCPUs (Intel Xeon).", "r²SCAN displacements of hydrogen in our DFT code, 3 runs (271 atoms): 311 to 574 s each on 16 vCPUs (AMD EPYC, Intel Xeon)."]}